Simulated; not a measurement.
{"formula": "Ag2HgSiSe2S2", "space_group": "C2", "property": "Raman spectrum", "method": {"name": "harmonic modes at Γ, from force constants, Born charges and Raman tensors by perturbation theory in r²SCAN, with Placzek's formula for a powder's areas at 532 nm and 300 K, off resonance", "program": "The DFT code, with our own scripts for the modes, their symmetries and their areas", "known_error": "In our tests on 40 insulators, half of 110 measured Raman lines were met within 1.4%, and nine in ten within 7%; the line of largest area was the one that is measured strongest in 8 of 10 crystals (whose spectra we took from memory), and no efficiency was set against a measured one."}, "notes": ["Strongest means of largest area. Widths aren't calculated, and a narrow line may stand taller.", "Only a few kinds of bond are examined in naming a mode's motion, so it may also stretch others.", "The values leave out spin–orbit coupling.", "The remaining notes are on the crystal's structure and ground state.", "r²SCAN puts Cu's and Ag's filled d levels too high, so such a compound's gap is typically 0.6 to 1.1 eV too narrow, and can close."], "caution": "Some of these results are doubtful; see the notes after them.", "structure": {"cell": {"a": 13.01, "b": 5.686, "c": 5.719, "beta": 115.34}, "sites": [["Ag", "4c", 0.2474, 0, 0.2932], ["Hg", "2a", 0, 0.567, 0], ["Si", "2b", 0, 0.0476, 0.5], ["Se", "4c", 0.1254, 0.8135, 0.8263], ["S", "4c", 0.1044, 0.2489, 0.3724]], "relaxed_in": "r²SCAN", "starting_structure": "a calculated one from the Open Quantum Materials Database"}, "values": {"lines_allowed_by_symmetry": 21, "strongest_line_cm-1": 163, "strongest_line_percent_of_area": 21, "strongest_line_efficiency_1e-9_per_cm_per_sr": 2400, "total_efficiency_1e-9_per_cm_per_sr": 12000, "lines": [{"frequency_cm-1": 23, "symmetry": "B", "area_percent_of_strongest": null, "kinetic_energy_and_motion": "Hg 46%, Ag 38%"}, {"frequency_cm-1": 24, "symmetry": "A", "area_percent_of_strongest": null, "kinetic_energy_and_motion": "Hg 44%, Ag 43%"}, {"frequency_cm-1": 43, "symmetry": "A", "area_percent_of_strongest": null, "kinetic_energy_and_motion": "Ag 82%"}, {"frequency_cm-1": 44, "symmetry": "B", "area_percent_of_strongest": null, "kinetic_energy_and_motion": "Hg 58%, Ag 17%"}, {"frequency_cm-1": 57, "symmetry": "B", "area_percent_of_strongest": 23, "kinetic_energy_and_motion": "Ag 89%"}, {"frequency_cm-1": 63, "symmetry": "A", "area_percent_of_strongest": 18, "kinetic_energy_and_motion": "Ag 89%"}, {"frequency_cm-1": 107, "symmetry": "A", "area_percent_of_strongest": 42, "kinetic_energy_and_motion": "Se 47%, Ag 26%"}, {"frequency_cm-1": 111, "symmetry": "B", "area_percent_of_strongest": 40, "kinetic_energy_and_motion": "Ag 42%, Se 38%"}, {"frequency_cm-1": 130, "symmetry": "B", "area_percent_of_strongest": 27, "kinetic_energy_and_motion": "Se 40%, Ag 29%"}, {"frequency_cm-1": 151, "symmetry": "B", "area_percent_of_strongest": 12, "kinetic_energy_and_motion": "Se 77%"}, {"frequency_cm-1": 163, "symmetry": "A", "area_percent_of_strongest": 100, "kinetic_energy_and_motion": "Se 87%"}, {"frequency_cm-1": 171, "symmetry": "A", "area_percent_of_strongest": 48, "kinetic_energy_and_motion": "Se 80%"}, {"frequency_cm-1": 196, "symmetry": "B", "area_percent_of_strongest": 16, "kinetic_energy_and_motion": "S 45%, Se 39%"}, {"frequency_cm-1": 234, "symmetry": "B", "area_percent_of_strongest": 11, "kinetic_energy_and_motion": "S 78%"}, {"frequency_cm-1": 237, "symmetry": "B", "area_percent_of_strongest": 10, "kinetic_energy_and_motion": "S 81%"}, {"frequency_cm-1": 243, "symmetry": "A", "area_percent_of_strongest": 30, "kinetic_energy_and_motion": "S 86%"}, {"frequency_cm-1": 252, "symmetry": "A", "area_percent_of_strongest": 22, "kinetic_energy_and_motion": "S 76%"}, {"frequency_cm-1": 296, "symmetry": "A", "area_percent_of_strongest": 71, "kinetic_energy_and_motion": "S 55%, Si 25%, Se 20%"}, {"frequency_cm-1": 383, "symmetry": "B", "area_percent_of_strongest": 2, "kinetic_energy_and_motion": "Si 83%"}, {"frequency_cm-1": 444, "symmetry": "A", "area_percent_of_strongest": 4, "kinetic_energy_and_motion": "Si 55%, S 43%; stretches Si–S"}, {"frequency_cm-1": 503, "symmetry": "B", "area_percent_of_strongest": 2, "kinetic_energy_and_motion": "Si 64%, S 36%; stretches Si–S"}], "optical_modes_by_where_symmetry_allows_them": {"Raman and infrared": "10A + 11B"}, "mean_electronic_permittivity": 7.66}, "ground_state": {"method": "r²SCAN", "program": "dft", "energy_above_hull_meV_per_atom": 37, "magnetic_order": "none"}, "notes_on_the_results": {"notes": ["Its lines under 50 cm⁻¹ aren't counted among the strongest, in the shares or in the efficiencies. They lie close to the laser's own line, and their areas go nearly as the inverse square of an unsure frequency. As calculated, and in percent of the strongest line above 50 cm⁻¹, those areas are 130 at 23, 66 at 24, 100 at 43 and 181 at 44 cm⁻¹.", "The line at 296 cm⁻¹ is 71% as strong as the strongest, so the calculation's error could make them change places.", "In the vibration at 163 cm⁻¹, with the largest move of an atom taken as 0.1 Å, the first-order changes of length include 0.00 to +0.03 Å for Ag–S (2.50 to 2.53 Å long, and changing most at 2.50), +0.10 Å for Hg–Se (2.65 Å long), −0.09 to +0.02 Å for Ag–Se (2.67 to 2.71 Å long, and changing most at 2.71) and −0.03 Å for Hg–S (2.68 Å long).", "With a least direct gap of only 0.82 eV in r²SCAN, the Raman strengths are rough, and in our test a gap of 1.2 eV gave ZnO the wrong strongest line. They grow fast as a gap narrows, so any error in the gap shows in them, and a laser of 2.33 eV that is near the real gap, or above it, gives other strengths, by resonance.", "Polar modes are given at their transverse frequencies, with only the Raman area that is scattered within about 15 cm⁻¹ of those. Their longitudinal and oblique waves scatter at other frequencies, up to 524 cm⁻¹, and are left out of the lines, the total and the shares.", "A separate calculation of its harmonic spectrum, by frozen waves, found no imaginary mode at its own wavevectors."]}, "run_times": {"this_property": ["r²SCAN DFPT Γ-point phonons, permittivity and Born charges with their ground state (8 atoms, 128 k-points, 784-point k-mesh for the density and further k-points of its own for the field's response): 5.1 min on 16 vCPUs (AMD EPYC).", "r²SCAN DFPT Raman tensors and χ⁽²⁾ with their ground state (8 atoms, 4×4×4 k-mesh, 10×10×10 k-mesh for the density and further k-points of its own for the field's response): 26 min on 16 vCPUs (AMD EPYC).", "Together these used 8.4 vCPU-hours."]}}